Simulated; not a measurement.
{"formula": "SrBiF5", "space_group": "C2/c", "property": "orbital make-up of the electronic states", "method": {"name": "r²SCAN, with Löwdin's projections of the states", "program": "our DFT code", "known_error": "In our tests on 61 crystals, our DFT code and VASP agreed within 0.05 eV on a centre and 1 point on a share nine times in ten, but another choice of orbitals often changes a share by 10 to 60% of itself, and typically moves a centre by 0.1 eV, or by 0.3 for an early metal's d and 0.7 for a metal's p."}, "notes": ["Our DFT code projects the states on free atoms' orbitals, made orthogonal by Löwdin's method, and our own script averages over energy, so counts and shares are approximate.", "A shell's centre is the mean energy of the middle 80% of its filled states, over all its element's atoms, and its marks are the means around their 10% and 90% points. Its count includes its share of the bonds, so a formally empty shell has one too.", "What a shell has below the lowest energy that is counted, as in the 2s bands of N, O and F, is left out, so its count can be short.", "Energies are from the valence-band top, and states are counted down to −12 eV, or −17 for Bi 6s. A shell may have gaps between its marks, so its centre is a mean and needn't be a level. Weight in a distant band can pull a mark far out, and the centre too.", "The shares of the highest filled and the lowest empty state are means over any states that are degenerate with them. Those within 0.3 eV can differ, since a flatter band nearby can outweigh that state.", "The rest of the states lies in shells that aren't named, such as most elements' outer s, or in no orbital, as between the atoms. Most metals' empty p shells aren't projected on, so their neighbours' counts and shares take in part of that weight.", "The empty d shell of Sr is projected on for the shares, and not for the counts.", "The d shell of Sr is wide enough to take in part of the neighbours' states, so its weight in the filled states can be too high.", "These states are calculated without spin–orbit coupling, which would split Bi 6p.", "The remaining notes are on the crystal's structure and ground state.", "Without spin–orbit coupling, the gap in r²SCAN of a compound of Pb, Bi or Po can be far wider than the real one, as it is in PbTe and Bi₂Te₃.", "With spin–orbit coupling a gap in r²SCAN is usually too narrow, so it needn't be nearer the real one than the gap without."], "structure": {"cell": {"a": 4.363, "b": 16.026, "c": 5.783, "beta": 92.67}, "sites": [["Sr", "4e", 0, 0.179, 0.25], ["Bi", "4e", 0, 0.4225, 0.25], ["F", "4e", 0, 0.8689, 0.25], ["F", "8f", 0.0069, 0.3076, 0.9949], ["F", "8f", 0.2439, 0.4582, 0.6082]], "relaxed_in": "r²SCAN", "starting_structure": "a calculated one, made by putting other elements into a structure from the Materials Project or the Crystallography Open Database and relaxing it with the learned potential PET-OMat"}, "values": {"filled_shells": {"Bi 6s": {"electrons_per_atom": 1.9, "centre_eV": -7.12, "lower_mark_eV": -9.3, "upper_mark_eV": -0.4}, "Bi 6p": {"electrons_per_atom": 0.9, "centre_eV": -4.24, "lower_mark_eV": -4.8, "upper_mark_eV": -3.2}, "F 2p": {"electrons_per_atom": 5.7, "centre_eV": -2.77, "lower_mark_eV": -4.3, "upper_mark_eV": -1.7}}, "shares_within_0.3_eV_of_the_valence_band_top_percent": {"F 2p": 70, "Bi 6s": 28, "Sr 4d": 1, "the rest": 1}, "shares_within_0.3_eV_of_the_conduction_band_bottom_percent": {"Bi 6p": 68, "F 2p": 14, "Sr 4d": 7, "the rest": 11}, "shares_of_the_highest_filled_state_percent": {"F 2p": 70, "Bi 6s": 29, "Sr 4d": 1, "the rest": 1}, "shares_of_the_lowest_empty_state_percent": {"Bi 6p": 68, "F 2p": 13, "Sr 4d": 5, "the rest": 14}}, "ground_state": {"method": "r²SCAN", "program": "our DFT code", "energy_above_hull_meV_per_atom": 21, "magnetic_order": "none"}, "run_times": {"this_property": ["Our DFT code, r²SCAN single point with density of states, 2 runs (14 atoms, 180 k-points, 1,690-point k-mesh for the density of states): 35 to 36 s each on 16 vCPUs (AMD EPYC).", "Of these, the runs added for the analysis of the shells (methods run: r²SCAN) used 9.3 vCPU-minutes.", "Of these, the runs added for the analysis of the band edges (methods run: r²SCAN) used 9.6 vCPU-minutes.", "A calculation may also rest on runs that weren't added for it."]}}